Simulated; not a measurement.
{"formula": "Zr2NiPt9", "space_group": "P4/mmm", "property": "altermagnetism and spin splitting", "method": {"name": "r²SCAN", "program": "dft", "known_error": "Its classing of a given order agreed with a second analysis for all 137 antiferromagnets in our tests, so it is as sure as the calculated order and structure."}, "notes": ["In the calculated order, spins are opposed in half of the Ni–Ni pairs at 3.98 Å and in all at 5.62 Å. The real crystal's pattern can be another.", "The values leave out spin–orbit coupling.", "The remaining notes are on the crystal's structure and ground state.", "r²SCAN can give a metal moments that are too large, or that the real one lacks, and can choose the wrong order."], "values": {"is_altermagnet": false, "largest_spin_moment_within_a_sphere_μB": 1.33}, "structure": {"cell": {"a": 3.976, "c": 11.902}, "sites": [["Zr", "2g", 0, 0, 0.3254], ["Ni", "1a", 0, 0, 0], ["Pt", "1c", 0.5, 0.5, 0], ["Pt", "2e", 0, 0.5, 0.5], ["Pt", "2h", 0.5, 0.5, 0.331], ["Pt", "4i", 0, 0.5, 0.1611]], "relaxed_in": "r²SCAN", "starting_structure": "a calculated one from the Alexandria database"}, "ground_state": {"method": "r²SCAN", "program": "dft", "energy_above_hull_meV_per_atom": 11, "magnetic_order": "antiferromagnetic"}, "notes_on_the_results": {"notes": ["It isn't an altermagnet, since a translation takes one spin's atoms to the other's, which makes the two spins' bands the same at every k-point. None of the orders that were searched is one."]}}